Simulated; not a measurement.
{"formula": "InAs", "space_group": "F-43m", "property": "relaxed structure and ground state", "method": {"name": "BLYP", "program": "dft", "in_general": "The crystal is relaxed with density functional theory in a plane-wave PAW code, using BLYP, a GGA functional, with spin. DFT starts from a learned potential's guess (PET-MAD or PET-OMat) where that lies near the starting structure, and from the starting structure too where the guess goes far. A few collinear magnetic orders are tried wherever a moment survives, and the relaxation keeps the starting symmetry unless such an order lowers it. All this is at 0 K, for perfectly ordered crystals, without zero-point energy, spin–orbit coupling, a Hubbard U or long-range dispersion forces."}, "values": {"volume_Å3_per_atom": 31.47, "density_g_per_cm3": 5.01, "formation_energy_eV_per_atom": -0.284, "band_gap_eV": 0.0, "magnetic_order": "none"}, "structure": {"cell": {"a": 6.315}, "sites": [["In", "4a", 0, 0, 0], ["As", "4c", 0.25, 0.25, 0.25]], "relaxed_in": "BLYP", "starting_structure": "a measured one from the Crystallography Open Database", "before_relaxation": {"space_group": "F-43m", "cell": {"a": 6.048}, "sites": [["In", "4a", 0, 0, 0], ["As", "4c", 0.25, 0.25, 0.25]]}}, "measured": ["Measured at an unlisted temperature: a = 6.048 Å (Iandelli, Gazzetta Chimica Italiana 71, 58, 1941; COD 1537448). Cells that old were often given in kX units, and so may be 0.2% too short. The relaxed volume is 13.8% larger."], "notes_on_the_results": {"notes": ["Relaxed InAs: space group F-43m, 2 atoms in the primitive cell, 31.47 Å³ per atom, 5.01 g/cm³", "Neighbours: In has 4 As at 2.73 Å [InAs₄ tetrahedron]. As has 4 In at 2.73 Å.", "Formation energy: −0.284 eV per atom, from tetragonal In (space group I4/mmm) and grey As (space group R-3m).", "Magnetism: no moments survive from a start with parallel spins.", "Band gap (BLYP): none, or under 0.05 eV, as the valence and conduction bands touch or nearly do. The density of states at the Fermi level, averaged over about 0.1 eV, is under 0.02 per eV per atom."]}, "run_times": {"this_calculation": ["The learned potential PET-MAD, first guess at the structure, which DFT may not use (2 atoms): 10 s on 4 vCPUs (AMD EPYC).", "BLYP single point, 3 runs (2 atoms): from 3 s (1,024 k-points, spin-polarised, light settings) to 6 s (6×6×6 k-mesh, spin-polarised) on 4 vCPUs (Intel Xeon), summing to 12 s.", "BLYP relaxation, 2 runs (2 atoms): 37 s (12×12×12 k-mesh, 5 steps) and 40 s (15×15×15 k-mesh, 4 steps) on 4 vCPUs (Intel Xeon).", "BLYP single point with band energies, 3 runs (2 atoms, 9×9×9 k-mesh): from 2 s (bands at 2 k-points) to 9 s (bands at 376 k-points) on 4 vCPUs (Intel Xeon), summing to 19 s.", "Together these used 7.9 vCPU-minutes."]}}